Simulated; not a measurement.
{"formula": "Ba(IO3)2·H2O", "space_group": "C2/c", "property": "relaxed structure and ground state", "method": {"name": "PBE0", "program": "dft", "in_general": "The crystal is relaxed with density functional theory in a plane-wave PAW code, using PBE0, a hybrid functional with a quarter of exact exchange, with spin. DFT starts from a learned potential's guess (PET-MAD or PET-OMat) where that lies near the starting structure, and from the starting structure too where the guess goes far. A few collinear magnetic orders are tried wherever a moment survives, and the relaxation keeps the starting symmetry unless such an order lowers it. All this is at 0 K, for perfectly ordered crystals, without zero-point energy, spin–orbit coupling, a Hubbard U or long-range dispersion forces. Here r²SCAN relaxes each crystal first and searches its magnetic orders. PBE0 then relaxes it again on a coarser k-mesh, and its energy is corrected to the usual mesh by the change that r²SCAN shows between the two. In HSE06, where we tested it, that leaves an error of about 2 meV per atom in an insulator, and up to 20 in a metal. Where both functionals give a crystal no moments and a gap of over 0.15 eV, and r²SCAN shows that the coarser mesh displaces its structure, that is corrected in the same way."}, "values": {"volume_Å3_per_atom": 15.35, "density_g_per_cm3": 4.55, "formation_energy_eV_per_atom": -1.015, "band_gap_eV": 6.07, "least_direct_gap_eV": 6.15, "magnetic_order": "none"}, "structure": {"cell": {"a": 13.397, "b": 8.153, "c": 9.002, "beta": 131.47}, "sites": [["Ba", "4e", 0, 0.1434, 0.25], ["H", "8f", 0.0317, 0.2553, 0.862], ["I", "8f", 0.1836, 0.4681, 0.6945], ["O", "4e", 0, 0.8131, 0.25], ["O", "8f", 0.0843, 0.3465, 0.0882], ["O", "8f", 0.1521, 0.0518, 0.6356], ["O", "8f", 0.1815, 0.4084, 0.5003]], "relaxed_in": "PBE0", "starting_structure": "a measured one from the Crystallography Open Database", "before_relaxation": {"space_group": "C2/c", "cell": {"a": 13.169, "b": 7.987, "c": 9.048, "beta": 131.23}, "sites": [["Ba", "4e", 0, 0.1412, 0.25], ["H", "8f", 0.0321, 0.26, 0.8604], ["I", "8f", 0.1882, 0.4663, 0.6974], ["O", "4e", 0, 0.8015, 0.25], ["O", "8f", 0.0892, 0.343, 0.0969], ["O", "8f", 0.145, 0.0503, 0.6326], ["O", "8f", 0.1864, 0.4098, 0.5028]]}}, "measured": ["Measured at an unlisted temperature: a = 13.169 Å, b = 7.987 Å, c = 9.048 Å and β = 131.23° (Kellersohn et al., Acta Crystallographica B, 1992; COD 2100756). The relaxed volume is 2.9% larger. In the measured cell, the relaxed fractional coordinates put every atom within 0.10 Å of its measured place."], "notes_on_the_results": {"notes": ["Relaxed Ba(IO₃)₂·H₂O: space group C2/c, 24 atoms in the primitive cell, 15.35 Å³ per atom, 4.55 g/cm³", "Neighbours: Ba has 11 O at 2.69 to 3.28 Å. H has 1 O at 0.97 Å, and faces 1 O at 1.82 Å (O–H···O 168°). I has 3 O (1 at 1.79, 1 at 1.80 and 1 at 1.81 Å) [IO₃ trigonal pyramid]. O1 has 2 H at 0.97 Å (110° apart) and 1 Ba at 2.69 Å. O2 has 1 I at 1.81 Å and 1 Ba at 2.88 Å. O3 and O4 have 1 I at 1.79 to 1.80 Å and 2 Ba (1 at 2.72 to 2.90 and 1 at 3.24 to 3.28 Å).", "Formation energy: −1.015 eV per atom, from bcc Ba (space group Im-3m), H₂ molecules, solid I₂ (space group Cmce) and O₂ molecules.", "Magnetism: no moments.", "r²SCAN had relaxed the crystal to 14.99 Å³ per atom.", "Band gap (PBE0): 6.07 eV, indirect, from Γ to the zone-boundary point k = (0.5, 0.5, 0). The least direct gap is 6.15 eV, at the zone-boundary point k = (0.5, 0.5, 0). On this structure r²SCAN's gap is 4.38 eV, from a point near k = (0, 0.33, 0) to the zone-boundary point k = (0.5, 0.5, 0), and its least direct gap is 4.43 eV. Here k is in the reciprocal axes of the conventional cell."]}, "run_times": {"this_calculation": ["r²SCAN single point, 2 runs (24 atoms): 5 s (2×2×2 k-mesh) and 21 s (3×3×3 k-mesh, spin-polarised) on 4 vCPUs (AMD EPYC).", "r²SCAN single point, 2 runs (24 atoms): 6 s (96 k-points) and 12 s (108 k-points) on 16 vCPUs (AMD EPYC).", "r²SCAN relaxation (24 atoms, 3×3×3 k-mesh, 8 steps): 13 s on 16 vCPUs (AMD EPYC).", "PBE0 relaxation (24 atoms, 2×2×2 k-mesh, 8 steps): 26 s on 16 vCPUs (AMD EPYC).", "r²SCAN single point with band energies, 2 runs (24 atoms, 3×3×3 k-mesh): 7 s (bands at 32 k-points) and 8 s (bands at 75 k-points) on 16 vCPUs (AMD EPYC).", "r²SCAN single point with band energies (24 atoms, 3×3×3 k-mesh, bands at 15 k-points): 9 s on 4 vCPUs (AMD EPYC).", "PBE0 single point with band energies (24 atoms, 16 k-points, bands at 2 k-points): 25 s on 16 vCPUs (AMD EPYC).", "Together these used 28 vCPU-minutes."]}}